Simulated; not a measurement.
{"formula": "AlAsO4", "space_group": "I4_1md", "property": "relaxed structure and formation energy", "method": {"name": "r²SCAN", "program": "dft", "known_error": "On oxides and halides in our tests, it missed measured formation enthalpies by 0.07 eV per atom and volumes by 1% on average. Its competing phases and elements may have used any of our builds. Put on one zero, their energies agreed within 0.13 meV per atom in nine of ten, but about one magnetic run in fifty ended in another state."}, "notes": ["A learned potential took the relaxation's first steps, and DFT finished it. No distortion of lower symmetry was looked for, except any that an order of spins or orbitals brings, so the crystal may be unstable against one.", "The hull is built from a list of measured and predicted phases of these elements, in the same method. Most of those were relaxed by a learned potential and then loosely by DFT, which in a few left the potential's cell as it was.", "A label such as O1 counts that element's sites, in the structure's order.", "The formation energy is relative to fcc Al, black As (not its usual form) and O₂ molecules.", "The gap in r²SCAN is typically 20 to 30% too narrow, by our tests."], "structure": {"cell": {"a": 6.166, "c": 5.658}, "sites": [["Al", "4a", 0, 0, 0], ["As", "4a", 0, 0, 0.4805], ["O", "8b", 0, 0.1906, 0.7352], ["O", "8b", 0, 0.1954, 0.2514]], "relaxed_in": "r²SCAN", "before_relaxation": {"source": "a calculated one from the Open Quantum Materials Database", "space_group": "I4_1md", "cell": {"a": 6.184, "c": 5.702}, "sites": [["Al", "4a", 0, 0, 0], ["As", "4a", 0, 0, 0.4806], ["O", "8b", 0, 0.1903, 0.7367], ["O", "8b", 0, 0.1962, 0.2492]]}}, "values": {"formation_energy_eV_per_atom": -2.152, "energy_above_hull_meV_per_atom": 22, "cohesive_energy_eV_per_atom": 5.12, "band_gap_eV": 1.67, "gap_is_direct": true, "least_direct_gap_eV": 1.67, "density_g_per_cm3": 5.12, "volume_Å3_per_atom": 8.96, "magnetic_order": "none", "dimensions_of_bonding": 3, "is_polar": true, "nearest_neighbours_Å": {"As–O": 1.77, "Al–O": 1.86}, "neighbours": {"Al": "6 O (2 at 1.86, 2 at 1.88 and 2 at 1.90 Å) [AlO₆ octahedron, angles 76 to 102°]", "As": "6 O (2 at 1.77, 2 at 1.86 and 2 at 1.91 Å) [AsO₆ octahedron, angles 78 to 98°]", "O1": "2 As at 1.86 and 1.91 Å and 1 Al at 1.90 Å", "O2": "1 As at 1.77 Å and 2 Al at 1.86 and 1.88 Å"}, "shortest_distances_of_other_pairs_Å": {"Al–Al": 3.39}, "lowest_mixture_of_other_formulas": [{"formula": "As2O5", "space_group": "P2_12_12_1", "share_of_atoms": 0.583, "formation_energy_eV_per_atom": -1.209, "structure_is_from": "the Materials Project"}, {"formula": "Al2O3", "space_group": "R-3c", "share_of_atoms": 0.417, "formation_energy_eV_per_atom": -3.308, "structure_is_from": "the Materials Project"}], "energy_above_that_mixture_meV_per_atom": -69}, "measured": ["Measured on AlAsO4 (alarsite, P3121): density 3.32 g/cm³.", "Measured on AlAsO4 (trigonal, P3121): density 3.359 g/cm³.", "Measured on AlAsO4 (trigonal, P3121): density 3.25 g/cm³ (298 K).", "Measured on AlAsO4 (P3121): formation enthalpy -1431.1 kJ/mol, or -2.4721 eV/atom (298.15 K).", "Measured on AlAsO4 (P3121): formation enthalpy -2.4721 eV/atom (298.15 K).", "Measured on AlAsO4 (P3121): formation enthalpy -1431.1 kJ/mol (298.15 K).", "Measured on AlAsO4 (P3121): volume 13.66 Å³/atom (diffraction).", "Measured on AlAsO4 (P3121): volume 13.63 Å³/atom (293 K, diffraction).", "Measured on AlAsO4 (P3121): volume 13.68 Å³/atom (diffraction)."], "notes_on_the_results": {"notes": ["Through its 6 O, Al shares edges with 2 As, and corners with 4 Al (Al–O–Al 130°) and 4 As. Through its 6 O, As shares edges with 2 Al, and corners with 4 Al and 4 As (As–O–As 128°).", "The crystal lies 22 meV per atom above another structure of this formula, a measured one (COD 9008401) in space group P3_221. That structure has a formation energy of −2.175 eV per atom and 13.8 Å³ per atom, and is listed with 18 atoms in its primitive cell. On its own mesh of k-points, that structure's gap is 5.0 eV in r²SCAN.", "No moments survive from a start with parallel spins.", "The band gap is direct, at Γ."]}, "run_times": {"relaxation_and_ground_state": ["The learned potential PET-MAD, first guess at the structure, which DFT may not use (12 atoms): 17 s on 4 vCPUs (AMD EPYC).", "r²SCAN single point, 2 runs (12 atoms): 13 s (5×5×5 k-mesh, spin-polarised) and 16 s (7×7×7 k-mesh) on 4 vCPUs (Intel Xeon).", "r²SCAN relaxation (12 atoms, 5×5×5 k-mesh, 5 steps): 13 s on 4 vCPUs (Intel Xeon).", "r²SCAN single point with band energies, 2 runs (12 atoms, 5×5×5 k-mesh): 10 s (bands at 3 k-points) and 17 s (bands at 59 k-points) on 4 vCPUs (Intel Xeon).", "Together these used 5.7 vCPU-minutes."]}}